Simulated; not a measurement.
{"formula": "Sm(SO4)(OH)", "space_group": "P2_1/c", "property": "effective masses", "method": {"name": "r²SCAN without spin–orbit coupling or phonons, as the bare bands' conductivity masses, averaged over each edge's carriers at 300 K", "program": "Our DFT code and BoltzTraP2 26.3.1"}, "notes": ["A carrier's mass is the harmonic mean over directions.", "The distance to the next band is the least at one k-point, among the states within 0.1 eV of the edge.", "Real 4f levels, which are left out, can lie within the gap, and then take the place of a band edge.", "Coordinates of k are in the reciprocal axes of the conventional cell.", "The remaining notes are on the crystal's structure and ground state.", "Sm is calculated as trivalent, with its 4f electrons held in the core, so their moment and levels are left out. Its PAW file is pslibrary's, regenerated with an added f projector that was set by agreement with VASP.", "Sm's empty 4f level may really lie below the conduction band, and narrow the gap.", "The gap in r²SCAN is usually too narrow, unless a real 4f level lies inside it."], "caution": "Some of these results are doubtful; see the notes after them.", "values": {"electron_mass_mₑ": 2.3, "electron_masses_by_direction_mₑ": {"at 4° from [101]": 1.4, "at 21° from a": 2.3, "along b": 7.0}, "electron_density_of_states_mass_mₑ": 2.4, "effective_density_of_conduction_states_at_300_K_per_cm3": 9.1e+19, "conduction_bottom_at": "Γ", "distance_to_the_next_conduction_band_eV": 0.0, "hole_mass_mₑ": 3.5, "hole_masses_by_direction_mₑ": {"at 2° from [10−1]": 1.8, "at 24° from [101]": 3.8, "along b": 29}, "hole_density_of_states_mass_mₑ": 6.6, "effective_density_of_valence_states_at_300_K_per_cm3": 4.2e+20, "valence_top_at": "zone-boundary point k = (0.5, 0.5, −0.5)", "distance_to_the_next_valence_band_eV": 0.0}, "structure": {"cell": {"a": 4.442, "b": 12.347, "c": 6.966, "beta": 111.25}, "sites": [["Sm", "4e", 0.165, 0.0629, 0.302], ["H", "4e", 0.2113, 0.6542, 0.9774], ["S", "4e", 0.4087, 0.1466, 0.8891], ["O", "4e", 0.1978, 0.0686, 0.9498], ["O", "4e", 0.2318, 0.2483, 0.8228], ["O", "4e", 0.2357, 0.5837, 0.0429], ["O", "4e", 0.295, 0.6655, 0.4344], ["O", "4e", 0.4757, 0.0978, 0.7152]], "relaxed_in": "r²SCAN", "starting_structure": "a measured one from the Crystallography Open Database"}, "ground_state": {"method": "r²SCAN", "program": "our DFT code", "energy_above_hull_meV_per_atom": 0, "magnetic_order_without_4f_moments": "none"}, "notes_on_the_results": {"notes": ["Two bands meet at the valence top."], "on_the_method": {"known_error": "We have no test on bands as narrow as its holes', whose masses depend strongly on the functional, and whose real carriers often hop as small polarons."}}, "run_times": {"this_property": ["Our DFT code, r²SCAN single point with band energies, 5 runs (32 atoms, 30 k-points): from 17 s (bands at 62 k-points) to 34 s (bands at 295 k-points) on 16 vCPUs (AMD EPYC), summing to 2.3 min.", "Our DFT code, r²SCAN single point with band energies (32 atoms, 30 k-points, bands at 1 k-point): 14 s on 4 vCPUs (AMD EPYC).", "BoltzTraP2, band interpolation and Boltzmann transport (32 atoms, 14 bands, 469 irreducible k-points): 9 s on 4 vCPUs (AMD EPYC).", "Together these used 38 vCPU-minutes."]}}